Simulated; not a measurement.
{"formula": "EuBi2O4Cl", "space_group": "P4/mmm", "property": "electric field gradients and quadrupole couplings", "method": {"name": "r²SCAN", "program": "dft", "known_error": "In our tests on 74 crystals, none a known magnet or with a U, 83 quadrupole couplings lay typically 10% from the measured ones, but small ones can be far off, and in four salts with nearly degenerate d orbitals Fe's Mössbauer splittings were mostly 1.6 to 3 times too large."}, "notes": ["The gradients are for atoms at rest. Vzz is the tensor's principal value of largest size. A coupling is the size of eQVzz/h, for the isotope's tabulated quadrupole moment Q (Stone, IAEA, INDC(NDS)-0833, 2021, and for Bi arXiv:2503.19488). The gradients are calculated with harder PAW data than usual, which can change the gradients at elements other than Bi by about a tenth.", "Spin–orbit coupling is left out, which can move the gradients at and beside Eu and Bi. In our tests it moved some heavy elements' by next to nothing, and Bi's in Bi₂Se₃ by over half.", "The gradients are those of the magnetic state, whose order, uneven filling of the orbitals or slight distortion can give a site a gradient or an asymmetry that the structure's symmetry forbids. Where it makes a site's atoms differ, the largest is given. An NQR line leaves out the hyperfine field of that order, which would split it.", "The remaining notes are on the crystal's structure and ground state.", "r²SCAN puts Eu's filled 4f levels too high, which narrows the gap of a compound of divalent Eu or closes it, and its volume can be 5% too small. It also binds trivalent Eu too weakly, by about 0.6 eV for each Eu atom beyond its usual error, in our test against measurement.", "Beside the open 4f shell of trivalent Ce, Eu or Yb, the gap in r²SCAN usually opens at the 4f levels, and was 4 to 8 times too narrow in our tests on five oxides.", "r²SCAN can choose the wrong magnetic order, or give one to a crystal that really has none."], "caution": "Some of these results are doubtful; see the notes after them.", "values": {"sites": {"Eu": {"Vzz_1e21_V_per_m2": null}, "Bi": {"Vzz_1e21_V_per_m2": -24.2, "asymmetry": 0.0, "Vzz_axis": "along c", "isotope": "209Bi", "quadrupole_coupling_size_MHz": 247, "highest_NQR_line_MHz": 41.1}, "O": {"Vzz_1e21_V_per_m2": 6.62, "asymmetry": 0.88, "isotope": "17O", "quadrupole_coupling_size_MHz": 4.1, "highest_NQR_line_MHz": 1.1}, "Cl": {"Vzz_1e21_V_per_m2": 0.144, "asymmetry": 0.01, "isotope": "35Cl", "quadrupole_coupling_size_MHz": 0.284, "highest_NQR_line_MHz": 0.142}}}, "structure": {"cell": {"a": 3.891, "c": 9.032}, "sites": [["Eu", "1a", 0, 0, 0], ["Bi", "2h", 0.5, 0.5, 0.2794], ["O", "4i", 0, 0.5, 0.1583], ["Cl", "1b", 0, 0, 0.5]], "relaxed_in": "r²SCAN", "starting_structure": "a measured one from the Crystallography Open Database"}, "ground_state": {"method": "r²SCAN", "program": "dft", "energy_above_hull_meV_per_atom": 0, "magnetic_order": "antiferromagnetic"}, "notes_on_the_results": {"notes": ["In 10²¹ V/m², Vzz comes out as −7.6 (asymmetry 0.03) at Eu. That isn't given as a value, since the f shell isn't half full, and this calculation can't be relied on for which of its orbitals are filled.", "By Löwdin's projections, Bi's p orbital along the axis of Vzz holds 0.66 electrons, and the two across it 0.53 each on average. These counts move charge from anions to cations, so they compare only between sites with like neighbours, and to about 0.03 electron. In our tests an imbalance of under 0.2 electron followed the gradient poorly.", "Where the asymmetry is near 1, Vzz's sign and axis say little.", "The remaining notes are on the crystal's structure and ground state.", "Its Eu has a moment of about 6 μB, which marks it as trivalent, or nearly so. The real trivalent ion has no moment in its ground state, since its orbital moment, which is left out here, cancels its spin. r²SCAN also puts its one empty majority-spin 4f level at or just above the Fermi level, which closes any real gap or makes it far too narrow."]}, "run_times": {"this_property": ["r²SCAN single point with electric field gradients (16 atoms, 150 k-points, spin-polarised, 800 eV cutoff): 58 s on 16 vCPUs (AMD EPYC).", "r²SCAN single point (16 atoms, 150 k-points, spin-polarised): 18 s on 16 vCPUs (AMD EPYC).", "Together these used 20 vCPU-minutes."]}}